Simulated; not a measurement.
{"material": "amorphous SiO₂/largely crystalline HfO₂ with an oxide layer of 75% Ta and 25% Ce", "family": "dipole layers between amorphous silica and largely crystalline hafnia", "design": {"dopant": "Ce", "codopant": "Ta", "share": 75}, "added_cations_1e14_per_cm2": {"Ce": 1.81, "Ta": 5.44}, "method": "Learned potentials made this structure. NEP89 quenched the two films, and PET-MAD relaxed them, and then, with every mass set to 25 u, melted the middle of the stack at 5000 K, held it at 3200 K for 4.5 ps, cooled it to 1400 K in 9 ps and then to 100 K, and relaxed it. r²SCAN at 500 eV (PAW, Γ point, dipole correction) then relaxed it for up to 12 steps, towards 0.12 eV/Å. Atoms tagged 0 stayed where the potentials put them, and those tagged 2 moved as one body. The undoped stacks' and crystalline oxides' values were calculated beforehand in the DFT code, with the same PAW files. A threshold shift is the vacuum step of a blank, which is the same stack with a layer of HfO₂, less this stack's.", "check_against_measurements": "This method missed its check: for six elements, differences between mean shifts were 0.32 V off, where 0.25 was allowed and predicting no change gives 0.44. That supports a large change's direction, and not its size. The other quantities are unchecked. No measured shift was compared for Ce.", "limits": "There is no silicon channel, gate metal or fixed charge, and the layer was put at the interface by hand. The potentials have no explicit long-range electrostatics. PET-MAD's energies favour large dipoles more than r²SCAN's do, so it probably exaggerates differences between layers. The slab's free faces can set its gap. The melt's height is fixed by an assumed volume for each oxide, which the added thickness mostly repeats.", "note": "This is one small glass. Its step scatters from glass to glass by 0.6 to 1.2 V, depending on the layer, so only the mean of many is a prediction. A state's shares are as the DFT code divides it among the atoms, and another division would give other shares.", "zero_of_the_shifts": "The blank only adds HfO₂ to HfO₂, which should shift nothing, yet its vacuum step lies 0.26 ± 0.05 V from that of the stack with no layer, for an unknown cause. So the zero of these shifts is unsure by about that much, and those from the blank were mostly more negative than the measured ones.", "threshold_shift_of_all_cells_V": {"mean": -0.377, "standard_error": 0.063, "cells": 125, "mean_from_the_stack_with_no_layer": -0.113}, "r2SCAN": {"vacuum_step_hafnia_less_silica_eV": 0.442, "slab_gap_eV": 0.697, "highest_filled_state_shares": {"Si": 0.0, "O": 0.95, "Hf": 0.05, "Ta": 0.0, "Ce": 0.0}, "lowest_empty_state_shares": {"Si": 0.0, "O": 0.03, "Hf": 0.0, "Ta": 0.0, "Ce": 0.96}, "threshold_shift_V": -0.839, "largest_force_left_eV_per_angstrom": 0.106, "dopants": {"Ce": {"effective_coordination_number": 3.48, "oxygen_bond_angstrom": 2.136, "share_of_its_oxygens_on_Si": 0.25, "share_of_its_oxygens_on_Hf": 0.75}, "Ta": {"effective_coordination_number": 5.02, "oxygen_bond_angstrom": 1.937, "share_of_its_oxygens_on_Si": 0.25, "share_of_its_oxygens_on_Hf": 0.72}}, "Si_O_Si_bridges": 42, "oxygens_on_one_Si": 12, "O_O_bonds": 0}, "structure_from_the_learned_potentials": {"cell_angstrom": [10.5, 10.5, 31.0], "elements": "Si O O Si Si Si Si O O Si Si O Si O O O O O O Si O O Si O O O O Si O Si O Si O O O O O O Si O O O Si O Si O Si Si O Si O Si Si O O Si O O O O O O O Si O Si O O O O O O O O O O Hf O O O O O O Hf Hf O Hf Hf Hf Hf O Hf O O Hf Hf Hf O O O O O O Hf Hf O O O O O O O Hf O O Hf O O O O O Hf O Hf O O O O O O O Hf O Hf O Hf Hf O O O Hf O Hf Hf O O O O O Ta O Ta Ta O O O O Ta O O O O O O O Ta O Ce Ta O Ce", "tags": "111001111100101010001101100110101000101010111000011100101001101101110101111211211211111112111211211121221121112122111221211122121221121121112211111111111111111111111111111", "positions_angstrom": [[7.551, 7.16, 15.89], [4.338, 5.182, 10.365], [1.844, 5.378, 11.097], [3.596, 3.694, 6.699], [5.059, 10.08, 8.519], [8.535, 4.624, 11.791], [2.457, 9.109, 11.14], [9.359, 10.309, 12.625], [9.732, 2.077, 13.774], [8.874, 0.712, 13.948], [6.963, 6.134, 8.286], [6.933, 4.547, 8.577], [9.908, 9.618, 11.254], [4.485, 0.013, 5.309], [6.919, 5.982, 16.896], [4.47, 0.942, 7.823], [3.737, 9.104, 12.189], [0.477, 1.61, 7.966], [4.698, 9.013, 7.371], [1.615, 8.083, 7.158], [2.807, 7.651, 10.393], [10.33, 5.912, 9.394], [4.222, 6.594, 6.652], [10.054, 4.323, 11.333], [7.739, 3.503, 10.959], [10.227, 4.294, 7.308], [6.672, 10.283, 8.686], [5.178, 9.372, 11.463], [3.626, 6.311, 12.591], [5.058, 1.201, 6.306], [8.371, 4.608, 13.396], [3.952, 9.093, 5.907], [10.02, 10.475, 9.847], [4.401, 7.62, 5.371], [2.312, 8.982, 5.949], [0.42, 6.954, 7.086], [2.533, 8.385, 14.45], [8.428, 6.353, 7.584], [4.285, 3.615, 9.803], [5.656, 6.439, 7.394], [0.896, 8.976, 11.576], [4.059, 3.789, 8.247], [2.672, 1.532, 11.518], [3.236, 2.727, 10.603], [7.136, 3.22, 9.492], [4.502, 2.638, 5.855], [7.608, 0.792, 7.787], [0.862, 3.185, 7.783], [8.03, 2.126, 8.658], [7.514, 7.534, 10.903], [1.899, 10.254, 16.49], [0.642, 4.802, 10.254], [9.959, 5.845, 7.825], [2.048, 3.235, 6.683], [8.832, 8.438, 10.918], [10.395, 0.1, 8.22], [6.902, 7.239, 9.445], [1.39, 3.783, 9.21], [3.802, 5.15, 6.051], [4.665, 9.452, 9.916], [5.849, 0.288, 11.806], [8.996, 0.065, 7.358], [1.23, 1.95, 12.106], [3.212, 6.189, 11.016], [0.916, 9.347, 7.959], [0.78, 2.471, 13.585], [5.651, 2.751, 9.909], [6.25, 8.181, 11.715], [6.688, 1.162, 6.471], [0.956, 4.056, 13.757], [2.917, 7.122, 7.567], [7.863, 6.067, 11.472], [7.243, 9.812, 19.017], [1.69, 0.879, 21.471], [9.182, 7.241, 21.818], [6.945, 0.196, 25.691], [8.108, 2.773, 19.926], [0.234, 5.578, 20.806], [8.875, 5.972, 24.051], [1.892, 3.467, 20.896], [3.979, 1.25, 16.09], [10.139, 3.932, 23.31], [1.919, 3.613, 16.416], [2.945, 5.283, 16.79], [8.756, 5.938, 20.148], [8.771, 1.34, 18.471], [3.224, 1.522, 20.217], [5.256, 6.948, 21.213], [0.444, 2.329, 22.28], [5.473, 5.772, 24.561], [6.832, 1.6, 20.917], [5.809, 2.152, 22.701], [4.753, 8.524, 19.913], [3.785, 9.363, 24.519], [5.15, 2.019, 17.642], [0.011, 5.852, 22.814], [7.812, 7.55, 23.345], [4.193, 0.208, 21.651], [2.205, 10.275, 19.176], [8.151, 4.319, 21.174], [6.857, 4.773, 25.535], [9.078, 4.306, 18.819], [0.577, 7.473, 23.815], [5.705, 9.814, 24.501], [2.091, 5.569, 20.07], [9.129, 6.854, 15.598], [7.619, 2.638, 23.601], [6.327, 6.109, 22.754], [4.385, 2.749, 21.357], [3.819, 7.694, 22.307], [2.197, 2.435, 23.436], [9.48, 6.948, 18.548], [2.949, 0.507, 23.264], [6.271, 7.843, 24.671], [6.642, 1.015, 16.799], [6.107, 10.128, 20.636], [3.88, 5.372, 21.01], [6.59, 0.228, 22.884], [4.831, 4.059, 23.538], [6.626, 6.099, 19.688], [3.718, 6.504, 25.063], [3.184, 4.022, 22.504], [6.388, 3.401, 18.73], [9.981, 5.234, 14.493], [8.754, 9.229, 23.962], [10.098, 0.764, 23.406], [4.5, 9.175, 17.354], [9.11, 2.359, 25.64], [1.573, 1.664, 14.745], [2.046, 5.598, 23.029], [4.665, 1.25, 24.087], [0.002, 0.372, 19.377], [4.104, 5.88, 18.446], [8.387, 0.888, 24.522], [1.351, 5.249, 18.233], [10.379, 9.285, 22.753], [8.511, 4.015, 24.736], [9.887, 2.003, 20.614], [0.703, 1.844, 17.907], [10.125, 9.643, 20.848], [2.668, 7.631, 23.819], [1.664, 9.562, 23.567], [3.625, 9.597, 15.696], [0.058, 3.746, 17.629], [9.621, 4.044, 16.017], [3.759, 5.809, 15.04], [5.424, 3.159, 13.805], [9.903, 9.638, 17.886], [6.663, 6.868, 14.558], [3.237, 8.731, 18.769], [4.803, 4.057, 16.841], [8.003, 10.328, 17.314], [5.848, 5.158, 18.17], [2.491, 0.174, 10.604], [2.12, 7.531, 19.8], [7.436, 8.595, 16.577], [0.516, 6.629, 13.272], [5.48, 1.174, 13.465], [3.192, 2.33, 18.318], [4.928, 0.799, 19.248], [3.664, 1.378, 12.768], [1.264, 6.065, 15.636], [6.684, 8.409, 21.697], [5.094, 10.156, 14.442], [8.945, 0.085, 15.44], [2.206, 6.668, 13.992], [2.505, 7.667, 17.244], [0.236, 7.702, 17.216], [2.141, 1.65, 16.561], [7.344, 1.194, 13.73], [5.623, 5.167, 13.885]]}, "structure_after_r2SCAN": {"cell_angstrom": [10.5, 10.5, 31.0], "elements": "Si O O Si Si Si Si O O Si Si O Si O O O O O O Si O O Si O O O O Si O Si O Si O O O O O O Si O O O Si O Si O Si Si O Si O Si Si O O Si O O O O O O O Si O Si O O O O O O O O O O Hf O O O O O O Hf Hf O Hf Hf Hf Hf O Hf O O Hf Hf Hf O O O O O O Hf Hf O O O O O O O Hf O O Hf O O O O O Hf O Hf O O O O O O O Hf O Hf O Hf Hf O O O Hf O Hf Hf O O O O O Ta O Ta Ta O O O O Ta O O O O O O O Ta O Ce Ta O Ce", "tags": "111001111100101010001101100110101000101010111000011100101001101101110101111211211211111112111211211121221121112122111221211122121221121121112211111111111111111111111111111", "positions_angstrom": [[7.824, 6.983, 16.004], [4.416, 5.142, 10.392], [1.914, 5.403, 11.078], [3.596, 3.694, 6.699], [5.059, 10.08, 8.519], [8.644, 4.585, 11.854], [2.576, 9.078, 11.19], [9.567, 10.275, 12.681], [10.084, 1.948, 14.013], [9.145, 0.617, 14.067], [6.963, 6.134, 8.286], [6.933, 4.547, 8.577], [10.003, 9.582, 11.276], [4.485, 0.013, 5.309], [7.219, 5.775, 16.967], [4.47, 0.942, 7.823], [3.847, 9.12, 12.261], [0.477, 1.61, 7.966], [4.698, 9.013, 7.371], [1.615, 8.083, 7.158], [2.985, 7.621, 10.481], [10.329, 5.893, 9.402], [4.222, 6.594, 6.652], [10.168, 4.33, 11.4], [7.831, 3.53, 10.945], [10.227, 4.294, 7.308], [6.672, 10.283, 8.686], [5.285, 9.324, 11.489], [3.768, 6.175, 12.665], [5.058, 1.201, 6.306], [8.538, 4.475, 13.461], [3.952, 9.093, 5.907], [10.056, 10.44, 9.856], [4.401, 7.62, 5.371], [2.312, 8.982, 5.949], [0.42, 6.954, 7.086], [2.826, 8.156, 14.678], [8.428, 6.353, 7.584], [4.319, 3.598, 9.798], [5.656, 6.439, 7.394], [0.995, 8.913, 11.535], [4.059, 3.789, 8.247], [2.865, 1.488, 11.523], [3.235, 2.709, 10.545], [7.171, 3.233, 9.503], [4.502, 2.638, 5.855], [7.608, 0.792, 7.787], [0.862, 3.185, 7.783], [8.03, 2.126, 8.658], [7.584, 7.474, 10.972], [2.201, 10.064, 16.585], [0.697, 4.818, 10.263], [9.959, 5.845, 7.825], [2.048, 3.235, 6.683], [8.88, 8.414, 10.994], [10.395, 0.1, 8.22], [6.977, 7.163, 9.51], [1.39, 3.783, 9.21], [3.802, 5.15, 6.051], [4.75, 9.446, 9.946], [6.133, 0.152, 11.825], [8.996, 0.065, 7.358], [1.475, 1.798, 12.26], [3.32, 6.144, 11.088], [0.916, 9.347, 7.959], [1.141, 2.303, 13.768], [5.693, 2.749, 9.935], [6.275, 8.061, 11.754], [6.688, 1.162, 6.471], [1.291, 3.91, 13.865], [2.917, 7.122, 7.567], [7.928, 6.033, 11.624], [7.578, 9.615, 19.172], [2.051, 0.615, 21.623], [9.584, 7.036, 22.006], [7.322, -0.078, 25.869], [8.445, 2.614, 20.137], [0.585, 5.366, 20.979], [9.252, 5.698, 24.229], [2.21, 3.238, 21.157], [4.32, 1.058, 16.347], [10.516, 3.658, 23.488], [2.224, 3.41, 16.552], [3.207, 5.134, 17.012], [9.183, 5.784, 20.242], [9.095, 1.188, 18.642], [3.597, 1.209, 20.396], [5.638, 6.676, 21.374], [0.812, 2.068, 22.481], [5.85, 5.498, 24.739], [7.192, 1.392, 21.106], [6.182, 1.904, 22.902], [5.145, 8.287, 20.048], [4.163, 9.09, 24.697], [5.481, 1.863, 17.888], [0.373, 5.586, 22.994], [8.189, 7.276, 23.523], [4.565, -0.12, 21.822], [2.549, 9.933, 19.335], [8.547, 4.197, 21.321], [7.235, 4.5, 25.713], [9.428, 4.122, 18.974], [0.955, 7.199, 23.993], [6.082, 9.541, 24.679], [2.46, 5.27, 20.329], [9.35, 6.604, 15.576], [7.996, 2.365, 23.78], [6.7, 5.844, 22.921], [4.7, 2.416, 21.578], [4.25, 7.395, 22.52], [2.574, 2.161, 23.614], [9.993, 6.734, 18.577], [3.327, 0.233, 23.442], [6.648, 7.569, 24.849], [6.942, 0.852, 16.991], [6.452, 9.876, 20.858], [4.312, 5.045, 21.167], [6.968, -0.046, 23.062], [5.208, 3.785, 23.716], [7.035, 5.924, 19.797], [4.096, 6.23, 25.241], [3.554, 3.742, 22.713], [6.722, 3.249, 18.923], [10.208, 4.957, 14.587], [9.131, 8.956, 24.14], [10.475, 0.49, 23.584], [4.654, 8.722, 17.363], [9.487, 2.085, 25.818], [2.02, 1.494, 14.853], [2.423, 5.324, 23.207], [5.043, 0.976, 24.266], [0.348, 0.182, 19.6], [4.486, 5.865, 18.566], [8.765, 0.614, 24.7], [1.809, 4.802, 18.529], [10.748, 9.004, 22.932], [8.889, 3.741, 24.914], [10.228, 1.806, 20.802], [1.028, 1.622, 18.062], [10.439, 9.449, 21.03], [3.046, 7.357, 23.997], [2.041, 9.288, 23.745], [3.94, 9.496, 15.781], [0.377, 3.522, 17.787], [9.926, 3.862, 16.165], [4.017, 5.558, 15.154], [5.721, 3.151, 13.817], [10.221, 9.511, 18.059], [6.817, 6.822, 14.718], [3.545, 8.354, 18.986], [5.023, 3.883, 17.124], [8.306, 10.196, 17.535], [6.18, 5.015, 18.317], [2.618, 0.13, 10.626], [2.607, 7.245, 20.209], [7.911, 8.381, 16.763], [0.743, 6.486, 13.452], [5.787, 1.135, 13.434], [3.493, 2.072, 18.534], [5.301, 0.564, 19.417], [4.024, 1.421, 12.632], [1.51, 5.842, 15.808], [7.063, 8.149, 21.855], [5.345, 10.196, 14.466], [9.192, -0.082, 15.518], [2.422, 6.455, 14.17], [2.532, 7.284, 17.599], [0.429, 7.722, 17.085], [2.484, 1.48, 16.745], [7.64, 1.186, 13.77], [5.8, 5.16, 13.921]]}, "run_times": ["melt and quench of 2 cells with the learned potential PET-MAD, 64 runs (171 atoms): 2,213 to 5,624 s each on 4 vCPUs (AMD EPYC, Intel Xeon).", "r²SCAN relaxation, 128 runs (171 atoms): 453 to 12,162 s each on 16 vCPUs (AMD EPYC, Intel Xeon).", "HSE06 single point, 4 runs (171 atoms): 829 to 1,451 s each on 16 vCPUs (Intel Xeon)."]}